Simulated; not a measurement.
{"formula": "MnB4", "space_group": "Pnnm", "property": "surface energy and work function", "of": {"face": "(1 0 1)", "termination": "B, with B at 0.17 Å and Mn at 0.58 Å beneath it as cut"}, "method": {"name": "r²SCAN on a slab", "program": "dft", "known_error": "In our r²SCAN tests on four faces of Fe and Ni, work functions were 0.25 to 1.0 eV too low, and Fe's mean surface energy matched measurement; other magnets' are untested."}, "notes": ["Those differ slightly, which adds to the error of any difference between the runs, and can by itself fail a check.", "The surface stress is rough: in our test on one face of a metal, it went from 0.8 to 1.9 N/m with the mesh and the thickness.", "The moments are sizes, for each element's outermost atoms, however deep those lie. Each is within a sphere whose radius is about 0.4 of its atom's shortest bond, so a change in that bond at the face changes the value by that alone.", "The cut breaks 27.5 Mn–B (2.15 to 2.23 Å) and 13.7 B–B (1.83 Å) bonds per nm², for the two new faces together.", "The slab is bare and stoichiometric. A learned potential (PET-OMat) chose its cut and starting positions, from which r²SCAN relaxed it. A reconstruction may have been missed, and no other thickness was tried.", "The remaining notes are on the crystal's structure and ground state.", "r²SCAN can give a metal moments that are too large, or that the real one lacks, and can choose the wrong order."], "caution": "Some of these results are doubtful; see the notes after them.", "values": {"surface_energy_J_per_m2": 2.07, "work_function_eV": 4.95, "tensile_surface_stress_averaged_over_directions_N_per_m": 1.0, "outer_atoms_move_out_from_slab_middle_A": {"B": -0.1}, "moment_within_spheres_of_topmost_atoms_μB": {"Mn": 0.43}, "their_moment_within_spheres_in_the_crystal_μB": {"Mn": 0.73}}, "structure": {"cell": {"a": 4.594, "b": 5.336, "c": 2.938}, "sites": [["Mn", "2a", 0, 0, 0], ["B", "4g", 0.1666, 0.3691, 0], ["B", "4g", 0.2345, 0.6835, 0]], "relaxed_in": "r²SCAN", "starting_structure": "a calculated one from the Materials Project", "slab": {"atoms": 60, "thickness_A": 14.9, "surface_cell": {"a": 5.34, "b": 5.45, "gamma": 90.0}}}, "ground_state": {"method": "r²SCAN", "program": "dft", "energy_above_hull_meV_per_atom": 0, "magnetic_order": "antiferromagnetic"}, "notes_on_the_results": {"notes": ["The slab was started in the crystal's magnetic order, and no other was tried, but the spins of some Mn atoms near a face turned over.", "The remaining notes are on the crystal's structure and ground state.", "The crystal's relaxation began in space group P2_1/c with 20 atoms in the primitive cell, and ended within 0.03 Å of the higher symmetry of space group Pnnm."]}, "run_times": {"this_property": ["The learned potential PET-OMat, first guess at the structure, which DFT may not use (20 atoms): 8 s on 4 vCPUs (AMD EPYC).", "The learned potential PET-OMat, screening and relaxations of candidate slabs, 4 runs: from 49 s (at most 96 atoms, 1 face) to 6.4 min (at most 200 atoms, 7 faces) on 16 vCPUs (AMD EPYC), summing to 11 min.", "r²SCAN relaxation in a fixed cell, with its SCF unconverged (60 atoms, 49 k-points, spin-polarised, cell with vacuum, 2 steps): 17 min on 16 vCPUs (AMD EPYC).", "r²SCAN relaxation in a fixed cell (60 atoms, 49 k-points, spin-polarised, cell with vacuum, 10 steps): 42 min on 32 vCPUs (AMD EPYC).", "r²SCAN single point, 6 runs (spin-polarised): from 23 s (20 atoms, 1,300 k-points) to 2.3 min (60 atoms, 110 k-points, cell with vacuum) on 16 vCPUs (AMD EPYC), summing to 9.0 min.", "r²SCAN relaxation in a fixed cell, 2 runs (49 k-points, spin-polarised, cell with vacuum): 2.3 min (60 atoms, 9 steps) and 2.5 min (40 atoms, 8 steps) on 16 vCPUs (AMD EPYC).", "Together these used 34 vCPU-hours.", "These runs were for 3 cuts of its faces together."]}}